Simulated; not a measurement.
{"step": "Ru(dmbd)(CO)3* + O* → Ru(CH3C(CH2)C(CH2)CH2)(CO)3* + OH*", "abbreviations": {"dmbd": "2,3-dimethylbutadiene, C6H10"}, "face": "Ru(10-15)", "about": "Part of a network of reactions for the thermal atomic layer deposition of Ru on itself. The slab was cut from the crystal at rev-vdW-DF2's lattice (a = 2.711, c = 4.276 Å), and is 7.2 Å thick, with its lowest 50% of atoms held. It has narrow (0001) terraces, between steps of both close-packed sorts. In rev-vdW-DF2's tests of this slab with Cl, CO and an adatom, a finer k-mesh than the energies' moved an energy of adsorption by up to 0.01 eV (0.6%), a wider cell (where the site was the same) by 0.01 eV (0.6%), and more held layers by 0.13 eV (7.0%), where the percentages are of those energies' mean size.", "method": "Plane-wave PAW DFT in our DFT code. rev-vdW-DF2 made the structures and vibrations, from starts that learned potentials proposed, and r²SCAN+rVV10, optB88-vdW and RPBE are single points on those structures. optB88-vdW is close kin to rev-vdW-DF2, so their agreement shows little, and RPBE has no dispersion, so it binds large fragments too weakly. A star marks what is adsorbed. Each fragment is alone in its cell on a clean face, where a film that grows is crowded and rough. Energies are electronic, with no zero-point energy unless they say so. The slab is Ru100, with its lowest 50 atoms held, in a cell of 1.69 nm² by 25 Å, with a dipole correction. Its k-mesh is 2×2 shifted for structures and 2×2 shifted for energies, which are extrapolated from a Gaussian smearing of 0.2 eV. Each energy had a search for lower electronic states. rev-vdW-DF2's also tested for a magnet, and the other methods have spin only where it found one. Wavenumbers are with the slab held still, so by the reduced mass the stretch of a bond to one of its atoms is too low, by up to about half where that atom is much the lighter. Reactants and products are each at their lowest found, and apart, from runs that aren't among those timed here. For a metal complex that any cycle doses, a whole silane, H2, O2, O3 and N2O, that is only among the forms in which it lands from the gas. Atoms count as bonded within 1.22 times the sum of their covalent radii plus 0.1 Å, and hollows of different stacking aren't told apart.", "search": "The learned potential PET-MAD began 18 scans and 40 guesses with the bonds half made, and refined the lowest, which it also tried at 24 other places. Another learned potential climbed from 32 copies of the lowest tops. A second search began from a low pose of Ru(dmbd)(CO)3* that DFT had relaxed. DFT tried 5 of the lowest paths, and a lower one may exist. Moves between sites and conformers are taken to be faster than the step. One calculator jumped between all these structures, which is the likely cause of any warning on its trajectory's energy.", "known_errors": ["Against 15 barriers of small molecules on Ru, Rh, Ir and NiAl, derived from measurements (three are those of functionals that match molecular beams, one of them RPBE), the mean absolute error was 0.41 eV (46% of the mean size) in rev-vdW-DF2, 0.50 (55%) in r²SCAN+rVV10, 0.35 (39%) in optB88-vdW and 0.16 (18%) in RPBE. On average rev-vdW-DF2 put the 7 from the gas 0.56 eV (77%) too low, the 5 splittings on the surface 0.29 eV (31%) too low and the 3 recombinations 0.28 eV (22%) too high. In rev-vdW-DF2, 29 differences between them of over 0.2 eV (0.87 on average) were 58% off, and 86% had the right sign. So rev-vdW-DF2 missed our pass mark (0.2 eV and 25%, with differences under 50% off and 85% right in sign). RPBE met it. Trends between faces are barely tested. No measured case had a halogen, a precursor or a large ligand, or was on Mo or a silicide.", "In all 26 whole reactions that were checked against tabulated enthalpies (of metal halides, carbonyls and RuO₄), all four methods put the way from the gaseous precursor to the film too far uphill, by a mean 1.6 to 1.9 eV a molecule (47% to 57% of the mean size). Their spread doesn't show this error, and how it's shared among the steps is unknown.", "A random 162 steps were searched again on PET-MAD alone, about three times as hard and from another seed. In rev-vdW-DF2 its top was over 0.1 eV lower (about 14% of a typical barrier) in 24, and that much higher in 11. Only 10 of the lower ones were converged saddles that lead to the products, and those were at most 0.5 eV lower.", "As a test of the program alone, VASP made r²SCAN+rVV10 single points on the same structures for 1099 steps of smaller fragments without spin. Its barriers differed from our DFT code's by a mean 0.004 eV (0.6% of their mean size), and by at most 0.03."], "outcome": "The top is a saddle that was converged on DFT's forces, with a negative curvature along its mode. DFT relaxations from its two sides gave the structures before and after it. Those could stop at 0.05 eV/Å, so either may be a shelf and no true minimum.", "top_above_the_reactants_eV": {"rev-vdW-DF2": 1.64, "r²SCAN+rVV10": 1.72, "optB88-vdW": 1.71, "RPBE": 1.9, "range": "0.26 eV, 15% of their mean size (0.08 eV without RPBE)"}, "reaction_energy_eV": {"rev-vdW-DF2": 0.17, "r²SCAN+rVV10": 0.16, "optB88-vdW": 0.32, "RPBE": 0.53, "range": "0.37 eV, 125% of their mean size (0.16 eV without RPBE)", "signs": "agree"}, "rates": {"about": "By transition-state theory, at kT/h over the highest in free energy of the top and the two sides, with no tunnelling, diffusion or count of equivalent paths. Where two fragments meet, a constant is per site, and is to be multiplied by both coverages. The adsorbate's atoms vibrate harmonically on a rigid slab, with imaginary modes and those under 50 cm⁻¹ raised to that, which understates the entropy of what is loosely bound.", "°C": [200, 300, 400], "forward": {"rev-vdW-DF2_zero_point_change_to_the_top_eV": -0.19, "rev-vdW-DF2_prefactor_over_the_top_at_300_°C_per_s": "3.8e+12", "log10_rate_constant_per_s": {"rev-vdW-DF2": [-2.9, -0.1, 1.8], "r²SCAN+rVV10": [-3.8, -0.9, 1.2], "optB88-vdW": [-3.6, -0.7, 1.3], "RPBE": [-5.6, -2.4, -0.1], "range": [2.7, 2.3, 1.9], "range_without_RPBE": [0.9, 0.8, 0.6]}}, "backward": {"rev-vdW-DF2_zero_point_change_to_the_top_eV": -0.13, "rev-vdW-DF2_prefactor_over_the_top_at_300_°C_per_s": "4.0e+12", "log10_rate_constant_per_s": {"rev-vdW-DF2": [-1.7, 0.8, 2.6], "r²SCAN+rVV10": [-2.7, 0.0, 1.9], "optB88-vdW": [-0.8, 1.5, 3.2], "RPBE": [-0.6, 1.7, 3.3], "range": [2.1, 1.7, 1.4], "range_without_RPBE": [1.9, 1.5, 1.3]}}}, "in_rev-vdW-DF2": {"apart": {"Ru(dmbd)(CO)3*": "Ru to 5 Ru; C to 2 Ru (×2); C to 1 Ru (×2); O to 1 Ru (×2)", "O*": "O to 2 Ru", "Ru(CH3C(CH2)C(CH2)CH2)(CO)3*": "Ru to 5 Ru; C to 1 Ru (×2); C to 2 Ru (×3); O to 1 Ru (×2)", "OH*": "O to 2 Ru"}, "along_the_path": {"before": {"eV_against_the_top_on_the_structures_mesh": -1.69, "parting_C6–H9_Å": 1.1, "forming_H9–O24_Å": 2.92, "bonded": "Ru to 5 Ru; C to 2 Ru (×2); C to 1 Ru (×2); O to 1 Ru (×2); O to 2 Ru"}, "top": {"eV_against_the_top_on_the_structures_mesh": 0.0, "parting_C6–H9_Å": 1.48, "forming_H9–O24_Å": 1.26, "bonded": "Ru to 5 Ru; C to 2 Ru (×2); H to 1 Ru; C to 1 Ru (×3); O to 1 Ru (×2); O to 2 Ru"}, "after": {"eV_against_the_top_on_the_structures_mesh": -1.11, "parting_C6–H9_Å": 2.84, "forming_H9–O24_Å": 0.98, "bonded": "Ru to 5 Ru; C to 2 Ru (×2); H to 1 Ru; C to 1 Ru (×4); O to 1 Ru (×2); O to 2 Ru"}}, "at_the_top": {"bonds_to_the_slab_Å": {"Ru1–Ru(s)": [2.68, 2.73, 2.79, 2.84, 2.87], "C2–Ru(s)": [2.17, 2.33], "H3–Ru(s)": [2.01], "C5–Ru(s)": [2.19], "C10–Ru(s)": [2.39], "C18–Ru(s)": [2.04], "O19–Ru(s)": [2.32], "C22–Ru(s)": [2.11, 2.4], "O23–Ru(s)": [2.25], "O24–Ru(s)": [1.98, 2.02]}, "own_bonds_Å": {"C2–C5": 1.46, "C5–C6": 1.5, "C5–C10": 1.44, "Ru1–C11": 2.27, "C10–C11": 1.47, "C10–C14": 1.51, "Ru1–C18": 2.04, "C18–O19": 1.22, "Ru1–C20": 1.9, "C20–O21": 1.16, "Ru1–C22": 2.01, "C22–O23": 1.23, "H9–O24": 1.26}, "bader_charge_e": -1.96, "bader_charges_e": {"Ru1": 0.52, "C2": -0.26, "C5": -0.07, "C6": -0.28, "C10": -0.08, "C11": -0.12, "C14": 0.01, "C18": 0.56, "O19": -1.11, "C20": 0.92, "O21": -1.12, "C22": 0.49, "O23": -1.11, "O24": -0.96}, "work_function_eV": {"clean": 4.87, "with_it": 4.71}, "d_band_centre_of_the_bonded_atoms_when_clean_eV": -1.42, "largest_move_of_a_slab_atom_Å": 0.15, "wavenumbers_cm-1": "1644i 50 62 86 95 102 117 131 142 153 157 165 206 217 230 254 263 304 314 323 333 340 351 378 394 410 415 444 453 463 479 492 499 517 528 550 611 656 717 733 887 919 945 976 985 1008 1015 1032 1152 1173 1234 1265 1312 1342 1353 1390 1403 1417 1431 1445 1489 1541 1962 2548 2893 2907 2954 2991 2993 3000 3053 3060", "structure_Å": "Ru1 0.00 0.00 0.89; C2 3.44 -1.75 1.69; H3 4.32 -2.46 1.84; H4 2.56 -2.13 2.21; C5 3.83 -0.36 1.87; C6 5.27 0.01 1.76; H7 5.56 0.63 2.63; H8 5.91 -0.88 1.78; H9 6.09 1.10 1.16; C10 2.78 0.57 2.20; C11 1.44 0.14 2.63; H12 1.40 -0.87 3.07; H13 0.98 0.87 3.30; C14 3.16 2.00 2.51; H15 4.02 2.36 1.94; H16 3.42 2.06 3.59; H17 2.32 2.70 2.35; C18 -0.18 2.03 1.06; O19 -0.65 3.01 1.62; C20 -1.36 -0.28 2.18; O21 -2.13 -0.42 3.03; C22 0.27 -1.98 0.61; O23 0.27 -3.05 1.22; O24 7.05 1.91 1.16; Ru(s) -0.62 0.99 -1.53; Ru(s) 0.70 -1.46 -1.39; Ru(s) -1.96 -1.31 -0.70; Ru(s) 1.45 2.06 -0.16; Ru(s) 2.70 -0.35 -0.01; Ru(s) 4.01 -2.81 -0.12; Ru(s) 0.09 4.38 -0.10; Ru(s) -0.62 -3.76 -0.72; Ru(s) 7.09 3.60 0.05; Ru(s) 8.49 1.16 0.04"}}, "notes": ["Whatever has over nine atoms other than H is in a wider cell than the rest. Each energy is taken against its own cell's clean slab."], "run_times": ["a search for a fragment's poses with the learned potential PET-MAD (123 atoms): 3,363 s on 16 vCPUs (Intel Xeon).", "a search for a step's saddles with the learned potential PET-MAD, 2 runs (124 atoms): 2,693 to 4,194 s each on 16 vCPUs (AMD EPYC, Intel Xeon).", "rev-vdW-DF2 search for a saddle and its ends in our DFT code, with the learned potential PET-MAD choosing the steps, 3 runs (124 atoms): 1,162 to 10,674 s each on 16 vCPUs (AMD EPYC).", "rev-vdW-DF2 relaxation of a slab in our DFT code (100 atoms): 60 s on 16 vCPUs (AMD EPYC).", "rev-vdW-DF2 single point on a slab in our DFT code, with a search for lower electronic states, 3 runs (100 to 124 atoms): 44 to 729 s each on 16 vCPUs (AMD EPYC).", "r²SCAN+rVV10 single point on a slab in our DFT code, with a search for lower electronic states, 2 runs (100 to 124 atoms): 226 to 310 s each on 16 vCPUs (AMD EPYC).", "optB88-vdW single point on a slab in our DFT code, with a search for lower electronic states, 2 runs (100 to 124 atoms): 54 to 157 s each on 16 vCPUs (AMD EPYC, Intel Xeon).", "RPBE single point on a slab in our DFT code, with a search for lower electronic states, 2 runs (100 to 124 atoms): 59 to 68 s each on 16 vCPUs (AMD EPYC, Intel Xeon).", "searches for saddles and their ends with a learned potential, and not DFT (124 atoms): 19 s on one shared H100.", "rev-vdW-DF2 force constants of an adsorbate by finite differences in our DFT code, 4 runs (124 atoms): 1,332 to 2,532 s each on 16 vCPUs (AMD EPYC, Intel Xeon)."]}